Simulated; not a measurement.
{"formula": "La3RuI3", "space_group": "P2_1/m", "property": "optical response and colour of a metal", "method": {"name": "r²SCAN+rVV10", "program": "dft", "known_error": "In our tests on 21 metals, its reflectance near 633 nm missed the measured one by 4 percentage points in the median, but by 19 to 28 in copper, TiN and AuAl₂, and in an earlier test by 38 in VN."}, "notes": ["The spectrum is that of independent particles, without local fields or spin–orbit coupling. The free electrons' damping isn't calculated, but taken as 0.1 eV. The transitions between bands are smeared by 0.1 eV, and their lifetimes, which would smooth peaks and dips, are left out.", "A reflectance is a flat surface's at normal incidence, and the colour is that of its mirror reflection in daylight. They and ε are means over polarisations. The film is free-standing and has that mean ε, and the sunlight is AM1.5G. The sphere is far smaller than the wavelength, and a value for a range is a mean over photon energy. The dip is the lowest clear local minimum from 390 to 750 nm, and its place is only rough.", "r²SCAN+rVV10 misplaces the f levels of La, so the transitions from or to them are unreliable."], "caution": "Some of these results are doubtful; see the notes after them.", "values": {"unscreened_plasma_energy_of_free_electrons_eV": null, "polarisation_of_plasmon_and_onset": "none, as they are those of the mean ε", "lowest_plasmon_eV": null, "interband_onset_eV": null, "reflectance_percent": {"450 nm": 30, "550 nm": 27, "633 nm": 26, "650 nm": 25}, "permittivity_at_633_nm": {"ε1": 6.6, "ε2": 4.6}, "dip_in_reflectance": {"wavelength_nm": 700, "reflectance_percent": 25}, "interband_ε2": {"0.5 eV": 14, "0.75 eV": 6.6, "1 eV": 9.9, "1.25 eV": 6.3, "1.5 eV": 4.6, "2 eV": 4.4, "3 eV": 7.8, "5 eV": 5.8}, "colour_CIELAB": {"L*": 58, "a*": 1, "b*": -5, "C*": 6}, "sunlight_absorbed_by_an_opaque_piece_percent": 69, "daylight_through_a_10_nm_film_percent": 59, "width_of_hyperbolic_range_eV": 0.36, "absorption_of_a_small_sphere_in_water_um2_per_um3": {"400 to 700 nm": 10, "700 to 1350 nm": 8.1}, "mean_interband_ε2_from_800_to_2500_nm": 7.4}, "structure": {"cell": {"a": 9.445, "b": 4.363, "c": 12.378, "beta": 93.4}, "sites": [["La", "2e", 0.0977, 0.25, 0.396], ["La", "2e", 0.1185, 0.25, 0.8334], ["La", "2e", 0.6792, 0.25, 0.3762], ["Ru", "2e", 0.1164, 0.25, 0.6336], ["I", "2e", 0.1376, 0.25, 0.12], ["I", "2e", 0.6091, 0.25, 0.6385], ["I", "2e", 0.6257, 0.25, 0.114]], "relaxed_in": "r²SCAN+rVV10", "starting_structure": "a measured one from the Crystallography Open Database"}, "ground_state": {"method": "r²SCAN+rVV10", "program": "dft", "energy_above_hull_meV_per_atom": 0, "magnetic_order": "none"}, "notes_on_the_results": {"notes": ["In this method it is a semimetal, whose few free carriers depend on how the Fermi level is smeared. Their plasma energy comes out about 0.7 eV (1.2 along b, 0.2 at 15° from c and 0.2 at 19° from a), which is too rough to count as a value, and the plasmon gets none either.", "Up to 8 eV, the mean ε₂ of the transitions between bands has local peaks of 9.9 at 1.0 eV, 8.1 at 3.1 eV, 7.9 at 3.9 eV and 7.5 at 5.8 eV. It is already over 1 at 0.3 eV, the lowest energy that is looked at, so no onset is given.", "At 633 nm, depending on the polarisation, the reflectance runs from 22 to 29%, a contrast of 7 points.", "Between 0.5 and 5 eV, a small sphere of it in water absorbs with its most prominent peak at 1.24 eV, where its cross-section for each volume is 9.1 μm² per μm³ and ε is 0.77 + 3.5i for the polarisation that absorbs most. By 5 eV that cross-section has risen further, to 41. The sphere's plasmon needs ε₁ near −3.5 and a small ε₂.", "From 0.51 eV to 0.87 eV the crystal is hyperbolic: ε₁ is negative for one polarisation and positive for another, and in both larger in size than ε₂. The loss matters least at 0.68 eV, where ε is −18 + 7.9i along b and 11 + 2.4i at 34° from a. Its lower end is set by the negative ε₁, and just beyond it ε is −37 + 37i along b. Its upper end is set by the negative ε₁, and just beyond it ε is −4.7 + 4.7i along b.", "The remaining notes are on the crystal's structure and ground state.", "Learned potentials relaxed some other structures of this formula and put them higher, and DFT didn't calculate them, so one may still be lower.", "The ground state's bands, in r²SCAN+rVV10, touch or overlap only slightly, and that functional can close a real gap."]}, "run_times": {"this_property": ["r²SCAN+rVV10 single point with independent-particle optics (14 atoms, 72 k-points, 216 empty bands): 3.7 h on 16 vCPUs (AMD EPYC)."]}}